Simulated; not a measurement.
{"formula": "DyPSe4", "space_group": "P-1", "property": "effective masses", "method": {"name": "r²SCAN+rVV10 without spin–orbit coupling or phonons, as the bare bands' conductivity masses, averaged over each edge's carriers at 300 K", "program": "Our DFT code and BoltzTraP2 26.3.1", "known_error": "We have no test with 4f electrons in the core, and in our tests against HSE06 with spin–orbit coupling, r²SCAN's mean masses were 8% off for the electrons of 12 semiconductors and 13% off for the holes of nine, which were mostly too light."}, "notes": ["A carrier's mass is the harmonic mean over directions.", "The distance to the next band is the least at one k-point, among the states within 0.1 eV of the edge.", "Real 4f levels, which are left out, can lie within the gap, and then take the place of a band edge.", "Coordinates of k are in the reciprocal axes of the conventional cell.", "The remaining notes are on the crystal's structure and ground state.", "Dy is calculated as trivalent, with its 4f electrons held in the core, so their moment and levels are left out. Its PAW file is pslibrary's, regenerated with an added f projector that was set by agreement with VASP.", "The gap in r²SCAN+rVV10 is typically 20 to 30% too narrow, by our tests."], "values": {"electron_mass_mₑ": 0.76, "electron_masses_by_direction_mₑ": {"at 8° from [110]": 0.52, "at 17° from [1−10]": 0.63, "at 18° from the normal to the ab plane": 2.3}, "electron_mass_within_layers_mₑ": 0.59, "electron_density_of_states_mass_mₑ": 1.3, "effective_density_of_conduction_states_at_300_K_per_cm3": 3.6e+19, "conduction_bottom_at": "near k = (0.07, 0.01, 0.3)", "distance_to_the_next_conduction_band_eV": 0.56, "hole_mass_mₑ": 1.6, "hole_masses_by_direction_mₑ": {"at 4° from the normal to the ac plane": 0.88, "at 8° from c": 1.8, "at 9° from the normal to the bc plane": 4.5}, "hole_mass_within_layers_mₑ": 1.5, "hole_density_of_states_mass_mₑ": 3.0, "effective_density_of_valence_states_at_300_K_per_cm3": 1.3e+20, "valence_top_at": "near k = (−0.35, 0.04, 0.14)", "distance_to_the_next_valence_band_eV": 0.08}, "structure": {"cell": {"a": 6.651, "b": 6.847, "c": 7.139, "alpha": 85.66, "beta": 87.85, "gamma": 83.25}, "sites": [["Dy", "2i", 0.2068, 0.2066, 0.0643], ["P", "2i", 0.305, 0.7627, 0.7971], ["Se", "2i", 0.085, 0.0284, 0.7354], ["Se", "2i", 0.1117, 0.525, 0.7601], ["Se", "2i", 0.386, 0.7694, 0.0968], ["Se", "2i", 0.4277, 0.2577, 0.3855]], "relaxed_in": "r²SCAN+rVV10", "starting_structure": "a calculated one from the Open Quantum Materials Database"}, "ground_state": {"method": "r²SCAN+rVV10", "program": "our DFT code", "energy_above_hull_meV_per_atom": 0, "magnetic_order_without_4f_moments": "none"}, "run_times": {"this_property": ["Our DFT code, r²SCAN+rVV10 single point with band energies, 5 runs (12 atoms, 36 k-points): from 23 s (bands at 85 k-points) to 48 s (bands at 262 k-points) on 16 vCPUs (Intel Xeon), summing to 2.9 min.", "Our DFT code, r²SCAN+rVV10 single point with band energies (12 atoms, 36 k-points, bands at 2 k-points): 28 s on 4 vCPUs (Intel Xeon).", "BoltzTraP2, band interpolation and Boltzmann transport (12 atoms, 5 bands, 587 irreducible k-points): 6 s on 4 vCPUs (Intel Xeon).", "Together these used 48 vCPU-minutes."]}}